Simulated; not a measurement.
{"formula": "C9H12N4S", "space_group": "P-1", "property": "band gap", "method": {"name": "HSE06, without phonons or spin–orbit coupling, but for the values that name the coupling", "program": "dft", "known_error": ""}, "notes": ["Coordinates of k are in the reciprocal axes of the conventional cell."], "values": {"band_gap_eV": 3.19, "gap_type": "indirect, but nearly direct", "valence_top_at": "zone-boundary point k = (0.5, 0, 0)", "conduction_bottom_at": "Γ", "least_direct_gap_eV": 3.21, "least_direct_gap_at": "Γ", "band_gap_with_spin_orbit_eV": 3.19}, "structure": {"cell": {"a": 7.203, "b": 7.361, "c": 9.517, "alpha": 96.87, "beta": 108.99, "gamma": 95.27}, "sites": [["C", "2i", 0.1623, 0.3497, 0.0593], ["C", "2i", 0.1804, 0.0787, 0.8897], ["C", "2i", 0.2087, 0.1629, 0.0364], ["C", "2i", 0.2278, 0.902, 0.8667], ["C", "2i", 0.246, 0.4814, 0.4456], ["C", "2i", 0.2735, 0.1814, 0.5302], ["C", "2i", 0.2957, 0.8125, 0.9906], ["C", "2i", 0.3133, 0.9025, 0.1322], ["C", "2i", 0.3197, 0.4702, 0.7115], ["H", "2i", 0.1063, 0.4116, 0.9584], ["H", "2i", 0.1177, 0.1521, 0.7967], ["H", "2i", 0.1273, 0.1213, 0.4501], ["H", "2i", 0.1773, 0.4824, 0.7279], ["H", "2i", 0.2101, 0.8345, 0.7542], ["H", "2i", 0.2632, 0.2473, 0.2993], ["H", "2i", 0.2931, 0.1286, 0.6351], ["H", "2i", 0.3315, 0.6731, 0.9785], ["H", "2i", 0.3544, 0.8327, 0.2299], ["H", "2i", 0.3888, 0.138, 0.4873], ["H", "2i", 0.4031, 0.6076, 0.7323], ["H", "2i", 0.4034, 0.386, 0.7896], ["N", "2i", 0.1703, 0.4526, 0.1821], ["N", "2i", 0.2271, 0.38, 0.3098], ["N", "2i", 0.2742, 0.0746, 0.156], ["N", "2i", 0.2891, 0.3825, 0.5595], ["S", "2i", 0.2187, 0.7066, 0.4663]], "relaxed_in": "r²SCAN+rVV10", "starting_structure": "a measured one from the Crystallography Open Database"}, "ground_state": {"method": "r²SCAN+rVV10", "program": "dft", "energy_above_hull_meV_per_atom": 228, "band_gap_eV": 2.34, "magnetic_order": "none"}, "notes_on_the_results": {"notes": ["Spin–orbit coupling doesn't change the gap in r²SCAN on this structure, and so is taken not to change HSE06's."]}, "run_times": {"this_property": ["HSE06 single point with band energies (52 atoms, 24 k-points, bands at 4 k-points): 27 s on 32 vCPUs (AMD EPYC).", "r²SCAN single point, 2 runs (52 atoms): 9 s (24 k-points) and 16 s (100 k-points) on 16 vCPUs (AMD EPYC).", "r²SCAN single point with band energies, 2 runs (52 atoms, 24 k-points): 16 s (bands at 62 k-points) and 19 s (bands at 107 k-points) on 16 vCPUs (AMD EPYC).", "r²SCAN+SOC single point with band energies (52 atoms, 24 k-points, with a search for the band edges over many further k-points): 21 s on 16 vCPUs (AMD EPYC).", "Together these used 36 vCPU-minutes.", "Of these, the runs added for a study of the band edges with spin–orbit coupling (methods run: r²SCAN, r²SCAN+SOC) used 22 vCPU-minutes.", "A calculation may also rest on runs that weren't added for it."]}}